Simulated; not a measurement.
{"title": "HF breaking the Si–O back bond of (*N)(*O)₂SiF, with a second HF as the proton's relay, on amorphous Si₂N₂O with 1.7 NH₂, 3.4 OH and 3.4 NH per nm², at site 2", "sort": "cleavage of a back bond", "process": "chemical etching, by neutral molecules or atoms in a vacuum, with no ions, light or solvent", "equation": "(*N)(*O)₂SiF + HF(g) + HF(g) → (*N)(*O)SiF₂ + *OH + HF(g)", "notation": "A star marks an atom that is bound to the rest of the solid, a dot a dangling bond, and (g) one molecule or atom in the gas.", "surface": "amorphous Si₂N₂O with 1.7 NH₂, 3.4 OH and 3.4 NH per nm². On the reacting Si atom, F took the place of NH₂. The values are those of this slab's site 2 alone, and a glass's other sites can differ widely, even with the same formula.", "molecules": ["HF, hydrogen fluoride"], "series": [{"series": "A molecule breaks one of a surface atom's bonds (the etchant: HF; the surface: amorphous Si₂N₂O with 1.7 NH₂, 3.4 OH and 3.4 NH per nm²; the site: 2; the bond: to *O (a back bond); the atom's end groups: F; the atom's bonds to the solid: 3)", "what_changes": "the proton's relay", "here": "HF"}, {"series": "A molecule breaks one of a surface atom's bonds (the etchant: HF; the proton's relay: HF; the surface: amorphous Si₂N₂O with 1.7 NH₂, 3.4 OH and 3.4 NH per nm²; the site: 2; the atom's end groups: F; the atom's bonds to the solid: 3; the kind of bond: one to the solid)", "what_changes": "the bond", "here": "to *O (a back bond)"}, {"series": "A molecule breaks one of a surface atom's bonds (the etchant: HF; the proton's relay: HF; the surface: amorphous Si₂N₂O with 1.7 NH₂, 3.4 OH and 3.4 NH per nm²; the site: 2; the bond: to *O (a back bond); the atom's bonds to the solid: 3)", "what_changes": "the atom's end groups", "here": "F"}, {"series": "A molecule breaks one of a surface atom's bonds (the etchant: HF; the proton's relay: HF; the atom's end groups: F; the atom's bonds to the solid: 3; the kind of bond: one to the solid)", "what_changes": "the surface and its site, and where an atom has unlike bonds the one that breaks", "here": "amorphous Si₂N₂O with 1.7 NH₂, 3.4 OH and 3.4 NH per nm²; site 2; (*N)(*O)₂SiF; bond to *O (a back bond)"}, {"series": "A molecule breaks one of a surface atom's bonds (the etchant: HF; the proton's relay: HF; the surface: amorphous Si₂N₂O with 1.7 NH₂, 3.4 OH and 3.4 NH per nm²; the site: 2; the atom's end groups at first: F; the kind of bond: one to the solid; the earlier steps' gas: HF)", "what_changes": "the number of earlier steps on that atom, and where an atom has unlike bonds the one that breaks", "here": "0, (*N)(*O)₂SiF, bond to *O (a back bond)"}], "method": {"slab": "The slab was cut from a glass that learned NEP potentials quenched from the melt, and that r²SCAN+rVV10 relaxed to zero stress. Its lower part is held, and the cut bonds there are capped with H. The learned PET-MAD-S 1.6 annealed both the glass and the slab's top, and r²SCAN+rVV10 then chose among several forms. For this record DFT relaxed all but the 43 held atoms of the slab's 113 (Si₃₅N₃₇H₂₂O₁₈F), in a periodic cell of 10.92 by 10.79 Å at 90° (1.18 nm²) that is 27.5 Å high. The cell's sides and the held atoms' places were set beforehand, with our DFT code, another plane-wave PAW code.", "dft": "Plane-wave PAW DFT in VASP 6.6.1, with a cutoff of 500 eV, the Γ point alone, Gaussian smearing of 0.01 eV and a dipole correction. Each gas is one molecule in a box, at the same cutoff. The PAW datasets are VASP's F_GW_new, H_GW, N_GW_new, O_GW_new and Si, whose projectors are applied in real space on slabs. Structures were converged on r²SCAN+rVV10's own forces, to 0.03 eV/Å unless a doubt says otherwise, by our optimiser, in which a learned potential only chooses the next point. Each energy is then a single point from a fresh start, with its total moment held at a whole number. Where a closed shell on a slab had orbitals that polarise easily, or a narrow gap, a start with opposed moments was tried too, and a triplet if that won, if the gap was narrow or, in r²SCAN+rVV10, if one atom had filled and empty levels close together. A molecule with a small gap was tried at other total moments. Other methods began from r²SCAN+rVV10's moments, and on a slab kept an open shell's total. The lowest state is given, and that search can miss a lower one. The values in HSE06-D3(BJ), rev-vdW-DF2 and RPBE are such single points on r²SCAN+rVV10's structures, and not those methods' own minima or saddles. RPBE has no dispersion term, so can put a state that dispersion binds, as it does a large adsorbed molecule, far too high. Short launches in RPBE start each run, seed its spins, and print the charges of r²SCAN+rVV10's orbitals, which they then hold still. Their energies and forces, of which VASP can warn, aren't used. HSE06's exact exchange is on VASP's coarser grid (PRECFOCK = Fast), which by an estimate puts about 1% of such cases off by 0.02 to 0.05 eV, or over 10% of a small value.", "search": "Paths were searched with the potential PET-MAD (PET-MAD-S 1.6, learned from r²SCAN without spin), with D3(BJ) added. From 2 choices of reacting atoms it relaxed 197 poses with the bonds half made, tried to climb from 26 of them to saddles, and drove the bonds from 16 other starts, and found 39 paths, repeats included. 5 of the lowest paths were then tried in DFT. The record gives one that runs downhill from the gas if there is one, and otherwise the lowest, preferring those without side reactions. Each saddle has a negative curvature in DFT, and was followed down on both sides. A lower path, or another reaction altogether, may exist. Any barrier between the gas and the path's start wasn't searched for in DFT. Beside those counts, a second search from 31 new starts, with another learned potential, offered DFT two further paths. The lowest product was also sought by a second search, from new starts. Adsorbed forms were then sought again, by 350 relaxations on PET-MAD, this time also keeping those in which a proton passes to a base. Some began on the nearby NH₂ groups, which was only tried for hydrogen halides. DFT relaxed 1 of the new forms, which gave the adsorbed complex.", "zero_point_terms": "They are harmonic, from the vibrations of 10 atoms at and around the reacting bonds, with all the others held. DFT's are from central differences of 0.03 Å, which soften the turning of an X–H, so that a free H₂'s or HF's reads up to about 200i cm⁻¹. "}, "known_errors": ["Where 17 saddles from the same search were set against experiments, mostly for small molecules on silicon and metals, r²SCAN+rVV10's energy from the gas was off by 0.38 eV on average (70% of their mean size), and too low in 16. Against seven measured activation energies of eliminations from silanes, halodisilanes and germanes in the gas, r²SCAN+rVV10 with zero-point terms was off by 0.18 eV on average (8%), and missed our mark on the changes between like reactions (0.28 eV off, or about 100% of their mean size). On those molecules ωB97M-V (7%) and CCSD(T) (5%) met our marks. The highest step of one atom's removal didn't predict the measured activation energies of eight whole etches of Si and SiO₂, and missed our mark. Three of those, all by halogens or their atoms, had a stage for which no path to a stable product was found, and the other five were off by 0.8 eV on average (about 80%). These checks, and any counts of repeated searches, are from calculations in our DFT code, another code. The quickest 26 of 28 steps that were searched afresh in both codes had the same sort of outcome, though in one a search found only a part of the path. Their r²SCAN+rVV10 barriers and other energies differed by a mean 0.018 eV (under 2%), and by at most 0.05 eV but for two reaction energies (0.13 and 0.28 eV), whose searches probably found different products. The other 2 weren't compared.", "In a random 44 steps with a whole barrier, a harder search from another seed moved that by a mean 0.04 eV (3%), and lowered no highest saddle by over 0.05 eV, but in two it found only a barrier 0.3 or 0.5 eV (5 or 48%) higher. Of eight with a partial or stray path, it lowered one by 1.05 eV (75% of those barriers' mean). Of 11 with no barrier, it gave a saddle in one. ", "Energies are electronic ones, extrapolated to no smearing, with no zero-point, thermal or entropy terms and no spin–orbit coupling. They hold for this slab and coverage, and the slab's size wasn't varied for this case.", "A lower adsorbed form may still lie nearby. "], "doubts": ["This is one patch of 1.2 nm² of one glass, whose sites differ from each other and from other patches'. Its top has tetrahedra that share an edge, which may be unusually reactive."], "reacting_bonds": {"mechanism_searched": "The reacting Si atom gains F, and the O atom from which it parts gains H. The proton goes by way of a second HF, which takes it and gives up one of its own.", "site_and_mechanism": "by a relay", "bonds_to_form": ["Si84–F114", "F116–H115", "O74–H117"], "bonds_to_break": ["F114–H115", "F116–H117", "Si84–O74"]}, "outcome": "One saddle was found on the path.", "values": [{"quantity": "barrier", "definition": "The energy of the saddle less that of the adsorbed complex. The path itself starts 0.21 eV above the latter, and no barrier between those two was calculated.", "eV": {"r²SCAN+rVV10": 1.08, "HSE06-D3(BJ)": 1.25, "rev-vdW-DF2": 1.18, "RPBE": 1.52}, "agreement": "The slab's 3 methods with dispersion span 0.17 eV, or 16% of r²SCAN+rVV10's value.", "zero_point_term_to_add_eV": {"r²SCAN+rVV10": 0.02}}, {"quantity": "saddle's energy from the gas", "definition": "The energy of the saddle less that of the reactants apart. It's negative where the saddle lies below the gas's level.", "eV": {"r²SCAN+rVV10": -0.46, "HSE06-D3(BJ)": -0.16, "rev-vdW-DF2": -0.29, "RPBE": 0.66}, "agreement": "The slab's 3 methods with dispersion agree on the sign, and span 0.30 eV, or 65% of r²SCAN+rVV10's value. RPBE, without dispersion, has the opposite sign to r²SCAN+rVV10.", "zero_point_term_to_add_eV": {"r²SCAN+rVV10": 0.15}}, {"quantity": "reverse barrier", "definition": "The energy of the saddle less that of the path's end.", "eV": {"r²SCAN+rVV10": 0.71, "HSE06-D3(BJ)": 0.77, "rev-vdW-DF2": 0.69, "RPBE": 0.96}, "agreement": "The slab's 3 methods with dispersion span 0.08 eV, or 11% of r²SCAN+rVV10's value.", "zero_point_term_to_add_eV": {"r²SCAN+rVV10": -0.04}}, {"quantity": "adsorption energy", "definition": "The energy of the adsorbed complex less that of the reactants apart. It's negative where the gas binds, before it reacts. Only places near the reacting sites were searched.", "eV": {"r²SCAN+rVV10": -1.54, "HSE06-D3(BJ)": -1.41, "rev-vdW-DF2": -1.47, "RPBE": -0.85}, "agreement": "The slab's 3 methods with dispersion agree on the sign, and span 0.13 eV, or 8% of r²SCAN+rVV10's value. RPBE, without dispersion, has the same sign as r²SCAN+rVV10.", "zero_point_term_to_add_eV": {"r²SCAN+rVV10": 0.13}}, {"quantity": "reaction energy", "definition": "The energy of the products apart less that of the reactants apart. It's negative where the step releases energy. The surface after was relaxed from this path's end, and may not be in its lowest form.", "eV": {"r²SCAN+rVV10": -0.48, "HSE06-D3(BJ)": -0.33, "rev-vdW-DF2": -0.37, "RPBE": -0.02}, "agreement": "The slab's 3 methods with dispersion agree on the sign, and span 0.15 eV, or 31% of r²SCAN+rVV10's value.", "zero_point_term_to_add_eV": {"r²SCAN+rVV10": 0.1}}, {"quantity": "reaction energy before anything leaves", "definition": "The energy of the path's end less that of the reactants apart.", "eV": {"r²SCAN+rVV10": -1.17, "HSE06-D3(BJ)": -0.93, "rev-vdW-DF2": -0.98, "RPBE": -0.29}, "agreement": "The slab's 3 methods with dispersion agree on the sign, and span 0.24 eV, or 21% of r²SCAN+rVV10's value. RPBE, without dispersion, has the same sign as r²SCAN+rVV10.", "zero_point_term_to_add_eV": {"r²SCAN+rVV10": 0.18}}, {"quantity": "desorption energy of what leaves", "definition": "The energy of the products apart less that of the path's end. It includes the surface's relaxation afterwards, and no barrier to it was searched for.", "eV": {"r²SCAN+rVV10": 0.69, "HSE06-D3(BJ)": 0.6, "rev-vdW-DF2": 0.61, "RPBE": 0.27}, "agreement": "The slab's 3 methods with dispersion agree on the sign, and span 0.09 eV, or 13% of r²SCAN+rVV10's value. RPBE, without dispersion, has the same sign as r²SCAN+rVV10.", "zero_point_term_to_add_eV": {"r²SCAN+rVV10": -0.08}}], "rate_constants": {"about": "log₁₀ of rates in s⁻¹ over one saddle at one site, by harmonic transition-state theory. Each takes its method's energies, and r²SCAN+rVV10's quantum vibrations of the atoms that the zero-point terms cover, with those under 50 cm⁻¹ raised to that. The spread is that of the methods with dispersion. It isn't the whole error, since tunnelling, other paths, anharmonic motion and the other atoms' entropy are left out. None is given where a barrier is too low for the theory, or from a molecule that the method binds by under 3kT. They haven't been checked against measurements, and aren't rates of growth or etching.", "tables": [{"of": "From the adsorbed complex over the saddle. The molecule can desorb instead, so this doesn't rank gases by how readily they react.", "rates": [{"celsius": 25, "log10_per_second": {"r²SCAN+rVV10": -6.4, "HSE06-D3(BJ)": -9.3, "rev-vdW-DF2": -8.1, "RPBE": -13.8}, "spread_in_decades": 2.9}, {"celsius": 250, "log10_per_second": {"r²SCAN+rVV10": 1.5, "HSE06-D3(BJ)": -0.2, "rev-vdW-DF2": 0.5, "RPBE": -2.7}, "spread_in_decades": 1.7}, {"celsius": 600, "log10_per_second": {"r²SCAN+rVV10": 5.7, "HSE06-D3(BJ)": 4.7, "rev-vdW-DF2": 5.1, "RPBE": 3.2}, "spread_in_decades": 1.0}]}, {"of": "Backwards from the path's end over the saddle. The molecule can desorb instead, so this doesn't rank gases by how readily they react.", "rates": [{"celsius": 25, "log10_per_second": {"r²SCAN+rVV10": 0.9, "HSE06-D3(BJ)": -0.1, "rev-vdW-DF2": 1.2, "RPBE": -3.3}, "spread_in_decades": 1.3}, {"celsius": 250, "log10_per_second": {"r²SCAN+rVV10": 5.7, "HSE06-D3(BJ)": 5.1, "rev-vdW-DF2": 5.8, "RPBE": 3.3}, "spread_in_decades": 0.7}, {"celsius": 600, "log10_per_second": {"r²SCAN+rVV10": 8.1, "HSE06-D3(BJ)": 7.8, "rev-vdW-DF2": 8.2, "RPBE": null}, "spread_in_decades": 0.4}]}]}, "notes": ["A separate search over sites and conformers found no product of this equation alone that lies more than 0.05 eV below this path's."], "states": {"about": "All of these are r²SCAN+rVV10's, unless a key names another method. An atom's number is its place in the cell, and a bonded neighbour is any atom within about 1.3 times the sum of the covalent radii, which at a saddle can be a mere contact. Energies count from the surface before the step, with any arriving gas far away. An imaginary wavenumber is from DFT's curvature along a direction that the optimiser's model gave, so its size is roughly a lower limit. Stiff vibrations are the harmonic ones above 1300 cm⁻¹, of the atoms around the reacting bonds alone. A slab's gap and edges are those of the whole thin slab at its k-points, surface states and underside included, so they aren't the material's own. Where a molecule has no bound empty level, its LUMO is a state of its box. The dipole is the whole cell's, and is positive where its positive end is on top. Bader's charges are from VASP's smooth valence density, in basins that critic2 found, and in tests lay up to 0.23 e from those of our DFT code (about 6% of Si's, and 10% of H's). ", "in_order": [{"state": "the surface before the step", "is": "a minimum", "lengths_Å": {"Si84–O74": 1.62}, "bonded_neighbours_Å": {"O74": "Si84 1.62, Si60 1.65", "Si84": "F113 1.59, O74 1.62, O78 1.62, N77 1.70"}, "bader_charges_e": {"O74": -1.63, "Si84": 3.23}, "gap_eV": {"r²SCAN+rVV10": 4.48, "HSE06-D3(BJ)": 5.27}, "band_edges_from_the_vacuum_eV": {"r²SCAN+rVV10": {"highest_filled": -6.01, "lowest_empty": -1.52}, "HSE06-D3(BJ)": {"highest_filled": -6.69, "lowest_empty": -1.42}}, "dipole_e_Å": -0.38, "angles_deg": {"Si84–O74–Si60": 125}}, {"state": "the first arriving gas", "is": "a molecule of HF", "lengths_Å": {"F114–H115": 0.92}, "stiff_vibrations_per_cm": [4055], "bonded_neighbours_Å": {"F114": "H115 0.92", "H115": "F114 0.92"}, "bader_charges_e": {"F114": -0.77, "H115": 0.77}, "homo_lumo_gap_eV": {"r²SCAN+rVV10": 9.72, "HSE06-D3(BJ)": 10.73}}, {"state": "the second arriving gas", "is": "a molecule of HF", "lengths_Å": {"F116–H117": 0.92}, "stiff_vibrations_per_cm": [4055], "bonded_neighbours_Å": {"F116": "H117 0.92", "H117": "F116 0.92"}, "bader_charges_e": {"F116": -0.77, "H117": 0.77}, "homo_lumo_gap_eV": {"r²SCAN+rVV10": 9.72, "HSE06-D3(BJ)": 10.73}}, {"state": "the adsorbed complex", "is": "a minimum off the path, the lowest that was found with the gas whole, which may lie at another site", "energy_eV": -1.54, "lengths_Å": {"F116–H115": 3.38, "F114–H115": 0.96, "F116–H117": 1.05, "H117–N106": 1.42, "H115–O109": 1.56}, "stiff_vibrations_per_cm": [1801, 3147], "bonded_neighbours_Å": {"N106": "H107 1.02, H108 1.02, Si76 1.75", "O109": "H110 0.99, Si80 1.63", "F114": "H115 0.96", "H115": "F114 0.96", "F116": "H117 1.05", "H117": "F116 1.05"}, "bader_charges_e": {"N106": -1.63, "O109": -1.5, "F114": -0.81, "H115": 0.77, "F116": -0.8, "H117": 0.69, "sum over the atoms from the gas": -0.15}, "gap_eV": {"r²SCAN+rVV10": 4.49, "HSE06-D3(BJ)": 5.27}, "dipole_e_Å": -0.53}, {"state": "the path's start", "is": "a minimum", "energy_eV": -1.33, "lengths_Å": {"Si84–F114": 4.75, "F116–H115": 3.34, "O74–H117": 1.43, "F114–H115": 0.96, "F116–H117": 1.0, "Si84–O74": 1.66}}, {"state": "the saddle", "is": "a saddle", "energy_eV": -0.46, "lengths_Å": {"Si84–F114": 2.04, "F116–H115": 1.17, "O74–H117": 1.0, "F114–H115": 1.1, "F116–H117": 1.59, "Si84–O74": 1.75}, "angles_deg": {"H115–F114–Si84": 109, "O74–Si84–F114": 80, "F114–H115–F116": 164, "H117–F116–H115": 76, "F116–H117–O74": 152, "Si84–O74–H117": 118}, "stiff_vibrations_per_cm": [1528, 1661, 3058], "bonded_neighbours_Å": {"O74": "H117 1.00, Si84 1.75, Si60 1.77", "Si84": "F113 1.59, F114 2.04, O78 1.61, O74 1.75, N77 1.72", "F114": "H115 1.10, Si84 2.04", "H115": "F114 1.10, F116 1.17", "F116": "H115 1.17", "H117": "O74 1.00"}, "bader_charges_e": {"O74": -1.57, "Si84": 3.24, "F114": -0.81, "H115": 0.75, "F116": -0.79, "H117": 0.72}, "gap_eV": {"r²SCAN+rVV10": 4.56, "HSE06-D3(BJ)": 5.34}, "dipole_e_Å": -0.61}, {"state": "the path's end", "is": "a minimum", "energy_eV": -1.17, "lengths_Å": {"Si84–F114": 1.61, "F116–H115": 0.95, "O74–H117": 0.97, "F114–H115": 1.59, "F116–H117": 2.85, "Si84–O74": 2.53}, "stiff_vibrations_per_cm": [3500, 3654], "bonded_neighbours_Å": {"O74": "H117 0.97, Si60 1.66", "Si84": "F114 1.61, F113 1.62, O78 1.61, N77 1.67", "F114": "Si84 1.61", "H115": "F116 0.95", "F116": "H115 0.95", "H117": "O74 0.97"}, "bader_charges_e": {"O74": -1.48, "Si84": 3.23, "F114": -0.84, "H115": 0.8, "F116": -0.81, "H117": 0.66}, "gap_eV": {"r²SCAN+rVV10": 4.54, "HSE06-D3(BJ)": 5.33}, "dipole_e_Å": -0.38}, {"state": "the surface after the step", "is": "a minimum", "lengths_Å": {"Si84–F114": 1.58, "O74–H117": 0.97, "Si84–O74": 2.53}, "stiff_vibrations_per_cm": [3667], "bonded_neighbours_Å": {"O74": "H117 0.97, Si60 1.66", "Si84": "F114 1.58, F113 1.63, O78 1.62, N77 1.69", "F114": "Si84 1.58", "H117": "O74 0.97"}, "bader_charges_e": {"O74": -1.48, "Si84": 3.23, "F114": -0.84, "H117": 0.67}, "gap_eV": {"r²SCAN+rVV10": 4.52, "HSE06-D3(BJ)": 5.32}, "band_edges_from_the_vacuum_eV": {"r²SCAN+rVV10": {"highest_filled": -6.02, "lowest_empty": -1.5}, "HSE06-D3(BJ)": {"highest_filled": -6.7, "lowest_empty": -1.37}}, "dipole_e_Å": -0.36}, {"state": "the leaving gas", "is": "a molecule of HF", "lengths_Å": {"F116–H115": 0.92}, "stiff_vibrations_per_cm": [4046], "bonded_neighbours_Å": {"H115": "F116 0.92", "F116": "H115 0.92"}, "bader_charges_e": {"H115": 0.75, "F116": -0.75}, "homo_lumo_gap_eV": {"r²SCAN+rVV10": 9.72, "HSE06-D3(BJ)": 10.73}}]}, "structures": {"about": "Positions in Å of the reacting groups and the atoms that hold them, with the vacuum along +z. The minima and saddles are r²SCAN+rVV10's. The slab is periodic in its plane, so two bonded atoms may be printed a cell apart.", "the path's start": "Si60 5.90 0.16 13.42; O74 6.59 1.00 14.71; N77 4.37 2.43 14.83; O78 6.86 3.67 14.81; Si84 5.98 2.42 15.31; F113 6.14 2.28 16.88; F114 10.15 3.30 17.41; H115 10.31 2.36 17.23; F116 8.08 0.04 16.37; H117 7.53 0.42 15.63", "the saddle": "Si60 5.84 0.14 13.36; O74 6.55 0.96 14.76; N77 4.46 2.37 14.72; O78 6.66 3.81 14.82; Si84 6.01 2.48 15.45; F113 5.57 2.39 16.98; F114 7.84 2.32 16.35; H115 8.03 1.26 16.58; F116 8.13 0.10 16.52; H117 7.29 0.47 15.23", "the path's end": "Si60 5.91 0.14 13.41; O74 6.72 0.90 14.64; N77 4.42 2.42 14.85; O78 6.95 3.68 15.00; Si84 5.73 2.95 15.75; F113 5.21 4.13 16.73; F114 6.20 1.95 16.92; H115 7.28 0.77 16.94; F116 7.96 0.13 17.11; H117 7.66 0.95 14.40"}, "run_times": ["r²SCAN+rVV10 relaxation in VASP, with the learned potential PET-MAD choosing the steps (113 atoms): 473 s on 16 vCPUs (AMD EPYC).", "r²SCAN+rVV10 single point in VASP, after a rough start in RPBE, 18 runs (113 to 117 atoms): 188 to 973 s each on 32 vCPUs (AMD EPYC, Intel Xeon).", "search for the lowest product with the learned potential PET-MAD and D3(BJ), 2 runs (115 to 117 atoms): 433 to 466 s each on 16 vCPUs (AMD EPYC).", "search for the step's paths with the learned potential PET-MAD and D3(BJ) (117 atoms): 4,537 s on 16 vCPUs (AMD EPYC).", "starts for a second search with the learned potential PET-MAD and D3(BJ) (117 atoms): 550 s on 8 vCPUs (AMD EPYC).", "searches for saddles and their ends with a learned potential, and not DFT (117 atoms): 252 s on one shared H100.", "single points on a second search's paths with the learned potential PET-MAD and D3(BJ) (117 atoms): 243 s on 4 vCPUs (Intel Xeon).", "r²SCAN+rVV10 relaxation in VASP, with the learned potential PET-MAD choosing the steps, 15 runs (113 to 117 atoms): 201 to 1,331 s each on 32 vCPUs (AMD EPYC, Intel Xeon).", "r²SCAN+rVV10 relaxation of a molecule in VASP, with the learned potential PET-MAD choosing the steps, 2 runs (2 atoms): 83 to 112 s each on 8 vCPUs (AMD EPYC, Intel Xeon).", "r²SCAN+rVV10 single point of a molecule in VASP, after a rough start in RPBE, 2 runs (2 atoms): 91 to 94 s each on 8 vCPUs (AMD EPYC, Intel Xeon).", "r²SCAN+rVV10 search for saddles and their ends in VASP, with the learned potential PET-MAD choosing the steps (117 atoms): 4,151 s on 32 vCPUs (AMD EPYC).", "first guesses at the step's saddles with the learned potential PET-MAD and D3(BJ) (115 atoms): 449 s on 16 vCPUs (AMD EPYC).", "relaxations with a learned potential, and not DFT (115 atoms): 57 s on one shared H100.", "checks of the proposed structures with the learned potential PET-MAD and D3(BJ) (115 atoms): 29 s on 8 vCPUs (AMD EPYC).", "rev-vdW-DF2 single point of a molecule in VASP, after a rough start in RPBE, 2 runs (2 atoms): 34 to 36 s each on 8 vCPUs (AMD EPYC, Intel Xeon).", "RPBE single point of a molecule in VASP, after a rough start in RPBE, 2 runs (2 atoms): 16 to 20 s each on 8 vCPUs (AMD EPYC, Intel Xeon).", "HSE06-D3(BJ) single point of a molecule in VASP, after a rough start in RPBE, 2 runs (2 atoms): 21 to 30 s each on 8 vCPUs (AMD EPYC, Intel Xeon).", "rev-vdW-DF2 single point in VASP, after a rough start in RPBE, 6 runs (113 to 117 atoms): 148 to 614 s each on 16 vCPUs (AMD EPYC).", "RPBE single point in VASP, after a rough start in RPBE, 6 runs (113 to 117 atoms): 100 to 189 s each on 16 vCPUs (AMD EPYC, Intel Xeon).", "HSE06-D3(BJ) single point in VASP, after a rough start in RPBE, 6 runs (113 to 117 atoms): 264 to 478 s each on 32 vCPUs (AMD EPYC, Intel Xeon).", "r²SCAN+rVV10 force constants by finite differences in VASP, 6 runs (113 to 117 atoms): 2,225 to 5,904 s each on 32 vCPUs (AMD EPYC).", "r²SCAN+rVV10 force constants by finite differences in VASP, 2 runs (2 atoms): 239 to 263 s each on 8 vCPUs (AMD EPYC, Intel Xeon).", "search for adsorbed complexes with the learned potential PET-MAD and D3(BJ), 3 runs (117 atoms): 789 to 1,381 s each on 16 vCPUs (AMD EPYC)."]}